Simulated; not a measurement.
{"formula": "NaCrVCl6", "space_group": "P-31c", "property": "band gap", "method": {"name": "HSE06, without phonons or spin–orbit coupling", "program": "dft", "known_error": "In our tests on 44 magnetic insulators of 3d metals, HSE06 missed the measured gap, mostly an edge of absorption, by 0.7 eV on average, and was usually too wide."}, "notes": ["HSE06's band edges were sought on its k-mesh, at points where the ground state's bands lie at or near their edges, and where its own levels pointed to a narrower gap. So a place that symmetry doesn't fix is usually taken from those bands, and is only rough.", "HSE06 can hold up moments and open a false gap in a compound that is really a metal, as many with one d electron or a mixed valence are.", "Coordinates of k are in the reciprocal axes of the conventional cell.", "The remaining notes are on the crystal's structure and ground state.", "r²SCAN+U can choose the wrong magnetic order, or give one to a crystal that really has none."], "caution": "The crystal's structure or ground state is in some doubt; see the notes after the results.", "values": {"band_gap_eV": 1.97, "gap_type": "direct", "valence_top_at": "near k = (0.43, −0.1, 0.25)", "conduction_bottom_at": "near k = (0.43, −0.1, 0.25)", "least_direct_gap_eV": 1.97, "sizes_of_the_largest_moments_within_atomic_spheres_μB": {"Cr": 2.82, "V": 2.49}}, "structure": {"cell": {"a": 6.269, "c": 12.178}, "sites": [["Na", "2b", 0, 0, 0], ["Cr", "2c", "1/3", "2/3", 0.25], ["V", "2d", "2/3", "1/3", 0.25], ["Cl", "12i", 0.0137, 0.3664, 0.1385]], "relaxed_in": "r²SCAN+U (U = 1 eV on Cr and 1 eV on V)", "starting_structure": "a calculated one from the Alexandria database"}, "ground_state": {"method": "r²SCAN+U", "program": "dft", "energy_above_hull_meV_per_atom": 0, "band_gap_eV": 1.04, "magnetic_order": "ferromagnetic", "kind_of_order_is_decided_in_this_method": false}, "notes_on_the_results": {"notes": ["Both edges belong to the majority spin.", "The valence bands are as high at L, to within 0.01 eV.", "The conduction bands are as low at M, to within 0.01 eV.", "The remaining notes are on the crystal's structure and ground state.", "The magnetic order is undecided, since the lowest states are too close to rank with confidence."]}, "run_times": {"this_property": ["HSE06 single point with band energies (18 atoms, 32 k-points, bands at 2 k-points, spin-polarised): 1.9 min on 16 vCPUs (Intel Xeon)."]}}